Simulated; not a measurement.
{"series": "A molecule breaks one of a surface atom's bonds (the etchant: H₂O; the surface: Si(110), with one H on each top Si atom; the site: 1; the bond: to *Si (a back bond); the atom's end groups: H; the atom's bonds to the solid: 3)", "what_changes": "the proton's relay", "about": "These values are gathered from the members' own records, and the series may have further members that aren't given here. A pair of members is compared in the methods that have both. The methods disagree on it if two put it in opposite orders, each by more than any stated margin, and it's otherwise too close to tell if one is within that margin. Signs are counted likewise. A percentage is null where the mean size is within the margin. Agreement between methods doesn't show that they're right.", "quantities": [{"quantity": "the adsorption energy, in eV", "methods_and_checks": ["Plane-wave PAW DFT on slabs in VASP 6.6.1, with no zero-point terms. A learned potential proposed the structures, r²SCAN+rVV10 converged them, and any other method is a single point on those. Where 17 saddles from the same search were set against experiments, mostly for small molecules on silicon and metals, r²SCAN+rVV10's energy from the gas was off by 0.38 eV on average (70% of their mean size), and too low in 16. Against seven measured activation energies of eliminations from silanes, halodisilanes and germanes in the gas, r²SCAN+rVV10 with zero-point terms was off by 0.18 eV on average (8%), and missed our mark on the changes between like reactions (0.28 eV off, or about 100% of their mean size). On those molecules ωB97M-V (7%) and CCSD(T) (5%) met our marks. The highest step of one atom's removal didn't predict the measured activation energies of eight whole etches of Si and SiO₂, and missed our mark. Three of those, all by halogens or their atoms, had a stage for which no path to a stable product was found, and the other five were off by 0.8 eV on average (about 80%). These checks, and any counts of repeated searches, are from calculations in our DFT code, another code. The quickest 26 of 28 steps that were searched afresh in both codes had the same sort of outcome, though in one a search found only a part of the path. Their r²SCAN+rVV10 barriers and other energies differed by a mean 0.018 eV (under 2%), and by at most 0.05 eV but for two reaction energies (0.13 and 0.28 eV), whose searches probably found different products. The other 2 weren't compared. RPBE has no dispersion term, so can put a state that dispersion binds, as it does a large adsorbed molecule, far too high. The methods' agreement is therefore also counted without it. A value “on a cluster” is a hybrid's on the slab, corrected to the named method on a cluster that is cut from it, and so isn't independent of that hybrid's."], "members": [{"member": "H₂O", "note": "Its own record lists a doubt. Its path starts with one bond already parted, for which no saddle was located.", "r²SCAN+rVV10": -0.54, "CCSD(T) on a cluster": -0.46, "HSE06-D3(BJ)": -0.49, "rev-vdW-DF2": -0.5, "RPBE": -0.07, "ωB97M-V on a cluster": -0.5}, {"member": "none", "r²SCAN+rVV10": -0.14, "CCSD(T) on a cluster": -0.12, "HSE06-D3(BJ)": -0.13, "rev-vdW-DF2": -0.13, "RPBE": 0.05, "ωB97M-V on a cluster": -0.12}], "agreement": {"margin": 0.03, "all methods but CCSD(T) on a cluster and RPBE and ωB97M-V on a cluster": {"on_each_member's_sign": {"agree": 2, "disagree": 0}, "on_each_pair's_order": {"agree": 1, "disagree": 0}}, "all methods": {"on_each_member's_sign": {"agree": 1, "disagree": 1}, "on_each_pair's_order": {"agree": 1, "disagree": 0}}, "HSE06-D3(BJ) against r²SCAN+rVV10": {"on_each_member's_sign": {"agree": 2, "disagree": 0}, "on_each_pair's_order": {"agree": 1, "disagree": 0}, "mean_difference": 0.03, "mean_absolute_difference_as_percent_of_the_mean_size": 8.8, "mean_absolute_difference_in_changes_between_members_as_percent_of_their_mean_size": 10.0}, "rev-vdW-DF2 against r²SCAN+rVV10": {"on_each_member's_sign": {"agree": 2, "disagree": 0}, "on_each_pair's_order": {"agree": 1, "disagree": 0}, "mean_difference": 0.025, "mean_absolute_difference_as_percent_of_the_mean_size": 7.4, "mean_absolute_difference_in_changes_between_members_as_percent_of_their_mean_size": 7.5}, "CCSD(T) on a cluster against r²SCAN+rVV10": {"on_each_member's_sign": {"agree": 2, "disagree": 0}, "on_each_pair's_order": {"agree": 1, "disagree": 0}, "mean_difference": 0.05, "mean_absolute_difference_as_percent_of_the_mean_size": 14.7, "mean_absolute_difference_in_changes_between_members_as_percent_of_their_mean_size": 15.0}, "RPBE against r²SCAN+rVV10": {"on_each_member's_sign": {"agree": 1, "disagree": 1}, "on_each_pair's_order": {"agree": 1, "disagree": 0}, "mean_difference": 0.33, "mean_absolute_difference_as_percent_of_the_mean_size": 97.1, "mean_absolute_difference_in_changes_between_members_as_percent_of_their_mean_size": 70.0}, "ωB97M-V on a cluster against r²SCAN+rVV10": {"on_each_member's_sign": {"agree": 2, "disagree": 0}, "on_each_pair's_order": {"agree": 1, "disagree": 0}, "mean_difference": 0.03, "mean_absolute_difference_as_percent_of_the_mean_size": 8.8, "mean_absolute_difference_in_changes_between_members_as_percent_of_their_mean_size": 5.0}}}, {"quantity": "the reaction energy, in eV", "methods_and_checks": ["Plane-wave PAW DFT on slabs in VASP 6.6.1, with no zero-point terms. A learned potential proposed the structures, r²SCAN+rVV10 converged them, and any other method is a single point on those. Where 17 saddles from the same search were set against experiments, mostly for small molecules on silicon and metals, r²SCAN+rVV10's energy from the gas was off by 0.38 eV on average (70% of their mean size), and too low in 16. Against seven measured activation energies of eliminations from silanes, halodisilanes and germanes in the gas, r²SCAN+rVV10 with zero-point terms was off by 0.18 eV on average (8%), and missed our mark on the changes between like reactions (0.28 eV off, or about 100% of their mean size). On those molecules ωB97M-V (7%) and CCSD(T) (5%) met our marks. The highest step of one atom's removal didn't predict the measured activation energies of eight whole etches of Si and SiO₂, and missed our mark. Three of those, all by halogens or their atoms, had a stage for which no path to a stable product was found, and the other five were off by 0.8 eV on average (about 80%). These checks, and any counts of repeated searches, are from calculations in our DFT code, another code. The quickest 26 of 28 steps that were searched afresh in both codes had the same sort of outcome, though in one a search found only a part of the path. Their r²SCAN+rVV10 barriers and other energies differed by a mean 0.018 eV (under 2%), and by at most 0.05 eV but for two reaction energies (0.13 and 0.28 eV), whose searches probably found different products. The other 2 weren't compared. RPBE has no dispersion term, so can put a state that dispersion binds, as it does a large adsorbed molecule, far too high. The methods' agreement is therefore also counted without it. A value “on a cluster” is a hybrid's on the slab, corrected to the named method on a cluster that is cut from it, and so isn't independent of that hybrid's. A relay comes back unchanged, so it can't change this energy. Any differences here only show which forms of the surface and the product each case's search found."], "members": [{"member": "H₂O", "note": "Its own record lists a doubt. It's to the lowest product found. The path's own is -0.21 eV in r²SCAN+rVV10.", "r²SCAN+rVV10": -0.28, "HSE06-D3(BJ)": -0.1, "rev-vdW-DF2": -0.23, "RPBE": 0.05}, {"member": "none", "note": "It's to the lowest product found. The path's own is -0.21 eV in r²SCAN+rVV10. ", "r²SCAN+rVV10": -0.28, "HSE06-D3(BJ)": -0.1, "rev-vdW-DF2": -0.24, "RPBE": 0.05}], "agreement": {"margin": 0.03, "all methods but RPBE": {"on_each_member's_sign": {"agree": 2, "disagree": 0}, "on_each_pair's_order": {"agree": 0, "disagree": 0, "too_close_to_tell": 1}}, "all methods": {"on_each_member's_sign": {"agree": 0, "disagree": 2}, "on_each_pair's_order": {"agree": 0, "disagree": 0, "too_close_to_tell": 1}}, "HSE06-D3(BJ) against r²SCAN+rVV10": {"on_each_member's_sign": {"agree": 2, "disagree": 0}, "on_each_pair's_order": {"agree": 0, "disagree": 0, "too_close_to_tell": 1}, "mean_difference": 0.18, "mean_absolute_difference_as_percent_of_the_mean_size": 64.3, "mean_absolute_difference_in_changes_between_members_as_percent_of_their_mean_size": null}, "rev-vdW-DF2 against r²SCAN+rVV10": {"on_each_member's_sign": {"agree": 2, "disagree": 0}, "on_each_pair's_order": {"agree": 0, "disagree": 0, "too_close_to_tell": 1}, "mean_difference": 0.045, "mean_absolute_difference_as_percent_of_the_mean_size": 16.1, "mean_absolute_difference_in_changes_between_members_as_percent_of_their_mean_size": null}, "RPBE against r²SCAN+rVV10": {"on_each_member's_sign": {"agree": 0, "disagree": 2}, "on_each_pair's_order": {"agree": 0, "disagree": 0, "too_close_to_tell": 1}, "mean_difference": 0.33, "mean_absolute_difference_as_percent_of_the_mean_size": 117.9, "mean_absolute_difference_in_changes_between_members_as_percent_of_their_mean_size": null}}}]}